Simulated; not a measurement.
{"formula": "Ba3TeO6", "space_group": "Fm-3m", "property": "refractive index and optical absorption", "method": {"name": "r²SCAN by independent particles, moved to HSE06's gap, without excitons, local fields, phonons or spin–orbit coupling", "program": "dft", "known_error": "In our tests on 54 crystals with direct gaps over 1.2 eV, it missed the refractive index measured below the gap by 3% on average, while Abbe numbers were about a quarter too high, and absorption near the edge was often only half the measured."}, "notes": ["If p, d or f levels of Te form a band edge, spin–orbit coupling mixes them, which can brighten a weak or forbidden transition, though not one that parity forbids.", "The remaining notes are on the crystal's structure and ground state.", "The gap in r²SCAN is typically 20 to 30% too narrow, by our tests."], "caution": "The crystal's structure or ground state is in some doubt; see the notes after the results.", "values": {"refractive_index_at_long_wavelengths": 1.89, "electronic_permittivity": 3.57, "refractive_index_at_589_nm": 1.92, "abbe_number": 42, "onset_of_direct_absorption_at_1_per_μm_eV": 6.21, "onset_above_band_gap_eV": 0.86, "onset_of_direct_absorption_at_10_per_μm_eV": 6.44, "direct_absorption_at_589_nm_per_μm": 0, "efficiency_of_an_ideal_solar_cell_0.5_μm_thick_by_direct_absorption_percent": 0.0}, "structure": {"cell": {"a": 8.836}, "sites": [["Ba", "4a", 0, 0, 0], ["Ba", "8c", 0.25, 0.25, 0.25], ["Te", "4b", 0.5, 0.5, 0.5], ["O", "24e", 0.2819, 0, 0]], "relaxed_in": "r²SCAN", "starting_structure": "a calculated one from the Open Quantum Materials Database"}, "ground_state": {"method": "r²SCAN", "program": "dft", "energy_above_hull_meV_per_atom": 56, "magnetic_order": "none"}, "notes_on_the_results": {"notes": ["Every transition is moved up by 0.92 eV, which makes the least direct gap 5.35 eV, as in HSE06. That is also its band gap.", "The transition across r²SCAN's least direct gap, at Γ, is forbidden or nearly so: its Kane energy 2|p|²/m is under 0.01 eV. The first transition at that point whose mean Kane energy is 1 eV or more lies 0.88 eV higher.", "Direct absorption that is under 1 per μm, but can still matter in a thick piece, begins at the least direct gap of 5.35 eV.", "Up to 12 eV, the mean ε₂, smoothed by 0.1 eV, has peaks of 6.3 at 7.3 eV, 6.2 at 7.9 eV, 3.8 at 10.2 eV and 4.1 at 11.0 eV.", "The onsets share the error of HSE06's gap. In our tests on crystals other than halides to which it gave 4 to 6 eV, HSE06 missed 14 measured band gaps by 0.4 eV on average, nearly always too narrow, and 28 edges of absorption by as much, either way.", "The remaining notes are on the crystal's structure and ground state.", "The crystal lies 56 meV per atom above another structure of this formula, one built by analogy with a form of Sr₃TeO₆, in space group P-1."]}, "run_times": {"this_property": ["HSE06 single point with band energies (10 atoms, 3×3×3 k-mesh, bands at 4 k-points): 5 s on 16 vCPUs (AMD EPYC).", "r²SCAN single point with independent-particle optics (10 atoms, 5×5×5 k-mesh, 92 bands, k·p interpolation between the k-points): 42 s on 4 vCPUs (Intel Xeon).", "r²SCAN single point with independent-particle optics (10 atoms, 5×5×5 k-mesh, 1 k-point for the optics, 35 empty bands): 11 s on 4 vCPUs (Intel Xeon).", "Together these used 4.9 vCPU-minutes."]}}